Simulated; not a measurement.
{"formula": "CsNa8B21O36", "space_group": "I-4", "property": "point defect", "of": {"defect": "Gd on Na's site", "site": ["Na", "8g", 0.1734, 0.2119, 0.262]}, "method": {"name": "DD-RSH-CAM supercell at one k-point, with the atoms held where r²SCAN left them after a search in PBEsol, and corrected for its size, with the 4f electrons of Gd held in the core, as many as Gd³⁺ has", "program": "VASP 6.6.1, with our DFT code for the band gap and the permittivities, and pydefect 0.10.1 for the correction", "known_error": "This sort of defect wasn't checked systematically, but donors' levels deeper than 0.1 eV were 0.4 eV from measured ones on average, and anion vacancies' 0.2 eV; any level at which the 4f shell of Gd gains or loses an electron is missing, and so is any charge that needs one."}, "notes": ["Charges from +2 to 0 were calculated, in a supercell of 132 atoms whose images lie 11.1 Å apart. There, at one mean-value k-point, away from Γ, VASP relaxed twelve defect structures with PBEsol, and then, with r²SCAN, the best at each charge that the defect held. A relaxation stops, often at its first step in the second functional, once it is predicted to gain under 4 meV more in the first or 8 meV in the second, and that gain is counted. One that runs out of steps may have up to 50 meV left. The size correction (after Kumagai and Oba) uses a static permittivity of 7.7 to 8.4 by axis. Of two sites it is on the one that is lowest at a charge of +2, by 0.21 eV in PBEsol. Its other charges were started only there, and on another site its levels may differ.", "Only the nearest neighbours are listed, so longer bonds may be left out.", "In our tests on nine oxides of Zn, Cd or main-group metals, DD-RSH-CAM's gap was always wider than the measured one, by 0.7 eV on average. So this gap may be too wide, and levels may lie nearer one edge or both than is given.", "The remaining notes are on the crystal's structure and ground state.", "The gap in r²SCAN is typically 20 to 30% too narrow, by our tests."], "caution": "Some of these results are doubtful; see the notes after them.", "structure": {"cell": {"a": 15.045, "c": 6.599}, "sites": [["Cs", "2a", 0, 0, 0], ["Na", "8g", 0.1025, 0.3925, 0.9528], ["Na", "8g", 0.1734, 0.2119, 0.262], ["B", "2c", 0, 0.5, 0.25], ["B", "8g", 0.0177, 0.7851, 0.4811], ["B", "8g", 0.0463, 0.7374, 0.8413], ["B", "8g", 0.0878, 0.6135, 0.0722], ["B", "8g", 0.1044, 0.2131, 0.7226], ["B", "8g", 0.1182, 0.7688, 0.1728], ["O", "8g", 0.0258, 0.4225, 0.3735], ["O", "8g", 0.0414, 0.8021, 0.2892], ["O", "8g", 0.0501, 0.2436, 0.8709], ["O", "8g", 0.0559, 0.6407, 0.8878], ["O", "8g", 0.0708, 0.1952, 0.5305], ["O", "8g", 0.0722, 0.7503, 0.626], ["O", "8g", 0.1034, 0.7909, 0.9629], ["O", "8g", 0.1286, 0.6708, 0.2031], ["O", "8g", 0.193, 0.2024, 0.7541]], "relaxed_in": "r²SCAN", "starting_structure": "a calculated one from the Open Quantum Materials Database"}, "values": {"host_band_gap_eV": 9.65, "stable_charges": [2, 1, 0], "further_charges_may_be_stable": true, "transition_levels": [{"charges": "+2/+1", "above_valence_band_eV": 7.27, "below_conduction_band_eV": 2.38}, {"charges": "+1/0", "above_valence_band_eV": 8.14, "below_conduction_band_eV": 1.51}]}, "ground_state": {"method": "r²SCAN", "program": "our DFT code", "energy_above_hull_meV_per_atom": 0, "magnetic_order": "none"}, "notes_on_the_results": {"notes": ["VASP then ran DD-RSH-CAM on three of the defect's structures and on the perfect cell, with the atoms held. Those are the states that were stable in r²SCAN or might become so, and the hybrid hasn't tested any other charge. The valence-band top is the perfect cell's highest level, moved by r²SCAN's step from its k-point to the true top, and the gap of 9.6 eV is DD-RSH-CAM's by our DFT code. DD-RSH-CAM's share of exact exchange falls from 100% at short range to 43% at long range, which is the inverse of the crystal's electronic permittivity, and is half way between at 0.3 Å.", "As the Fermi level rises through the gap, the defect's charge goes from +2 to +1, then 0. (+2/+1) lies 7.27 eV above the valence-band top and 2.38 eV below the conduction-band bottom. (+1/0) lies 8.14 eV above the valence-band top and 1.51 eV below the conduction-band bottom. No negative state was found to be stable in the gap.", "Counting from the valence-band top, the study from r²SCAN's energies, in HSE06's gap of 6.6 eV, has (+2/+1) at 5.13 eV; (+1/0) at 5.57 eV. That puts (+2/+1) 1.43 eV and (+1/0) 0.98 eV below HSE06's conduction-band bottom.", "At a charge of +2, it has 7 O at 2.24 to 2.68 Å, where Na had 5 O at 2.27 to 2.51 Å, and lies 0.6 Å off the site. At a charge of +1, with one unpaired electron and 87% of the atoms' spin on one Gd, it has 6 O at 2.24 to 2.65 Å, where Na had 5 O at 2.27 to 2.51 Å (of which 1 O is now 2.77 Å away), and lies 0.7 Å off the site. At a charge of 0, it has 6 O at 2.24 to 2.68 Å and 1 B at 2.63 Å, where Na had 5 O at 2.27 to 2.51 Å, and lies 0.4 Å off the site, and one B atom has moved 0.9 Å towards the defect's site.", "The 4f electrons of Gd are held in the core, so any band edge, level or trapping that they would bring is left out. No run was made at a negative charge, since the search stops where PBEsol shows no level of the defect's own for more electrons, so such a state isn't ruled out."]}, "run_times": {"this_property": ["Our DFT code, r²SCAN DFPT permittivity and Born charges with their ground state (66 atoms, 24 k-points, further k-points of its own for the field's response): 57 s on 16 vCPUs (Intel Xeon).", "Our DFT code, RPA@r²SCAN dielectric matrix at one q-point with its ground state (66 atoms, 3 k-points, 3,115 empty bands, 100 eV screening cutoff): 12 min on 16 vCPUs (Intel Xeon).", "Our DFT code, DD-RSH-CAM single point (66 atoms, 3×3×3 k-mesh): 7.4 min on 32 vCPUs (Intel Xeon).", "Our DFT code, r²SCAN single point (66 atoms, 24 k-points): 8 s on 16 vCPUs (AMD EPYC).", "Our DFT code, HSE06 single point (66 atoms, 3×3×3 k-mesh): 4.5 min on 32 vCPUs (Intel Xeon).", "Our DFT code, r²SCAN single point with band energies (66 atoms, 24 k-points, bands at 4 k-points): 14 s on 16 vCPUs (AMD EPYC).", "Our DFT code, r²SCAN DFPT Γ-point phonons, permittivity and Born charges with their ground state (66 atoms, 24 k-points): 1.9 h on 16 vCPUs (AMD EPYC).", "pydefect, finite-size charge corrections, 11 runs: 2 to 5 s each on 4 vCPUs, summing to 31 s.", "Its runs, timed or not, include those on the perfect crystal, and the semilocal search for the defect's structures."]}}